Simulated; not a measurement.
{"formula": "PtSe2", "space_group": "P-3m1", "property": "vacancy", "of": {"defect": "Pt vacancy", "charge": 0}, "method": {"name": "r²SCAN+rVV10 supercell, relaxed in a fixed cell", "program": "dft", "known_error": "In 25 pure metals the vacancy's energy was 0.3 eV from the measured one on average and up to 1.1 eV off; no alloy or metallic compound was checked, and of magnetic compounds only two oxides, whose O vacancies were 0.3 and 0.9 eV too high."}, "notes": ["It is in a supercell of 54 atoms that repeats every 11.2 Å.", "In the compound the chemical potential of Pt is at most its element's, and wherever it is lower, the vacancy costs less by as much.", "The values leave out spin–orbit coupling."], "values": {"formation_energy_with_its_atom_put_in_its_element_eV": 3.36, "the_same_with_no_atom_moved_eV": 3.53, "element_as": "fcc Pt (space group Fm-3m)", "change_of_net_moment_muB": 0.0}, "structure": {"cell": {"a": 3.729, "c": 5.271}, "sites": [["Pt", "1a", 0, 0, 0], ["Se", "2d", "1/3", "2/3", 0.2464]], "relaxed_in": "r²SCAN+rVV10", "starting_structure": "a measured one from the Crystallography Open Database"}, "ground_state": {"method": "r²SCAN+rVV10", "program": "dft", "energy_above_hull_meV_per_atom": 0, "magnetic_order": "none"}, "notes_on_the_results": {"notes": ["Relaxing moves the nearest atoms: 6 Se by between 0.43 Å inwards and 0.29 Å outwards. The only distance that shortens by 0.4 Å or more, to under 3.6 Å, is Se–Se, from 3.37 to 2.50 Å.", "A learned potential (PET-OMat) gave DFT its first guess. It also pushed the atoms around this vacancy to look for other minima, and the lowest that it reached in that way led DFT to the form that counts. Such a search can miss a still lower one. Also relaxed: the same site from its first guess, 0.13 eV higher (its largest move is Se's 0.03 Å)."]}, "run_times": {"this_property": ["The learned potential PET-OMat, relaxations of a supercell with a vacancy (53 atoms, 1 defect position): 31 s on 16 vCPUs (Intel Xeon).", "r²SCAN+rVV10 relaxation in a fixed cell, 4 runs (16 k-points): from 2.4 min (53 atoms, 5 steps) to 15 min (53 atoms, 6 steps) on 16 vCPUs (AMD EPYC), summing to 25 min.", "r²SCAN+rVV10 single point, 7 runs (53 atoms): from 25 s (16 k-points) to 10 min (162 k-points, spin-polarised) on 16 vCPUs (AMD EPYC), summing to 30 min.", "r²SCAN+rVV10 single point, 2 runs (3 atoms): 7 s (288 k-points) and 18 s (2,916 k-points) on 4 vCPUs (Intel Xeon).", "Together these used 15 vCPU-hours.", "Its runs, timed or not, include those on the perfect crystal, but not any shared ones behind its element's energy."]}}